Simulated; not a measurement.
{"formula": "Pd2TiSi", "space_group": "Cmcm", "property": "band gap", "method": {"name": "HSE06, without phonons or spin–orbit coupling", "program": "dft", "known_error": "In our tests HSE06 closed several narrow gaps, of up to 0.3 eV, and an optical one of 0.75 eV. A zero can also be false where the real crystal has a lower symmetry."}, "values": {"band_gap_eV": 0.0}, "structure": {"cell": {"a": 3.666, "b": 9.369, "c": 6.919}, "sites": [["Pd", "8f", 0, 0.1379, 0.0516], ["Ti", "4c", 0, 0.445, 0.25], ["Si", "4c", 0, 0.731, 0.25]], "relaxed_in": "r²SCAN", "starting_structure": "a calculated one from the Alexandria database"}, "ground_state": {"method": "r²SCAN", "program": "dft", "energy_above_hull_meV_per_atom": 94, "band_gap_eV": 0.0, "magnetic_order": "none"}, "run_times": {"this_property": ["HSE06 single point with band energies (8 atoms, 144 k-points, bands at 9 k-points): 20 s on 16 vCPUs (AMD EPYC)."]}}